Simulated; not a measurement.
{"formula": "Co2NiInC", "space_group": "P4/mmm", "property": "magnetocrystalline anisotropy and orbital moments", "method": {"name": "r²SCAN with spin–orbit coupling, in the projected form, by second variation, summed by tetrahedra, without the spins' canting", "program": "dft", "known_error": "On 20 ferromagnetic metals in our tests, given their measured structures and orders, it had the measured easy direction for 16 and the anisotropy constant within a factor of two for 10, but another order can reverse its sign. r²SCAN has no unique form for spins that can tilt. On 60 random magnets with small cells, in the DFT code but with smearing, older PAW data and coarser k-meshes, the spin–orbit part in its multicollinear form, which we trust less, differed from the projected form's by a median of 21%, and had the other sign for 6."}, "notes": ["In the calculated order, spins are opposed in all of the Co–Co pairs at 2.70 Å and in none at 3.82 Å. The real crystal's pattern can be another.", "The anisotropy is for 0 K, and includes the dipolar energy. We haven't tested the orbital moments against measurements.", "The remaining notes are on the crystal's structure and ground state.", "r²SCAN puts the magnetic metals Cr, Fe and Co too low in energy beside many of their compounds, so one that has been made can seem unstable, most of all where that element is among its competing phases.", "r²SCAN can give a metal moments that are too large, or that the real one lacks, and can choose the wrong order."], "structure": {"cell": {"a": 3.825, "c": 3.849}, "sites": [["Co", "2e", 0, 0.5, 0.5], ["Ni", "1a", 0, 0, 0], ["In", "1c", 0.5, 0.5, 0], ["C", "1b", 0, 0, 0.5]], "relaxed_in": "r²SCAN", "starting_structure": "a calculated one from the Alexandria database"}, "values": {"anisotropy_constant_MJ_per_m3": -0.78, "anisotropy_energy_meV_per_magnetic_atom": -0.14, "easy_plane_at_right_angles_to": "c", "direction_is_clear_of_the_k_point_error": true, "orbital_moments_μB": {"spins along c": {"Co": 0.042}, "spins along a": {"Co": 0.05}}}, "ground_state": {"method": "r²SCAN", "program": "dft", "energy_above_hull_meV_per_atom": 147, "magnetic_order": "antiferromagnetic"}, "notes_on_the_results": {"notes": ["Spin–orbit coupling is added to the collinear state by second variation. In r²SCAN the spin moments within atomic spheres are Co ±1.12 μB.", "The spins lie in the plane at right angles to c. Along c they cost 0.137 meV per magnetic atom more, so K = −0.78 MJ/m³, to within about 0.15 from the k-points and how they are summed.", "In meV per magnetic atom, the energy along a less that along c is made of −0.093 from spin–orbit coupling in second variation with smearing, −0.052 from removing the smearing and +0.007 from the dipolar fields between the atoms (without a sample's shape). Half the change in each element's spin–orbit energy is Co −0.180, Ni +0.105, In −0.016, C +0.001. That splits what two elements cause together equally between them, and would add up to the first part if second order were exact. The shares leave out what removing the smearing adds, so they are at best a rough guide to which element causes the anisotropy.", "Orbital moments are means over a site's atoms, projected on orthogonalised (Löwdin) atomic orbitals, in second variation, and positive where parallel to the atom's spin.", "The dipolar part is summed over the spin density of the run without spin–orbit coupling. It leaves out each atom's field on itself, taking an atom to be all the points that lie nearest to it.", "In its projected form, r²SCAN sees the spin density only along the direction that is being tested, so a tilt of the spins away from that direction has no exchange field. Symmetry lets the spins cant when they lie along some of these directions. The projected form leaves out the energy of that canting, which can exceed the whole anisotropy, and reverse its sign.", "The finest k-mesh has 18,522 points. The directions' energies are summed on it by tetrahedra, which have no smearing but converge more slowly with the k-mesh. The density, the spin and orbital moments and the elements' shares have a Gaussian smearing of 0.1 eV. The PAW data and the cutoff, of 561 eV, are the defaults of the DFT code."]}, "run_times": {"this_property": ["r²SCAN single point (5 atoms, 686 k-points, spin-polarised): 12 s on 4 vCPUs (Intel Xeon).", "NumPy and SciPy, dipolar sum over the spin density: 2 s on 4 vCPUs (Intel Xeon).", "r²SCAN single point with force-theorem magnetic anisotropy, continued from the converged state, 2 runs (5 atoms, 686 k-points, spin-polarised): 91 s (5,488-point k-mesh for the non-self-consistent bands) and 3.9 min (18,522-point k-mesh for the non-self-consistent bands) on 4 vCPUs (Intel Xeon).", "Together these used 22 vCPU-minutes."]}}